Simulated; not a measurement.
{"formula": "BaSrPd4Sn2", "space_group": "P-6m2", "property": "orbital make-up of the electronic states", "method": {"name": "r²SCAN, with Löwdin's projections of the states", "program": "our DFT code", "known_error": "In our tests on 61 crystals, our DFT code and VASP agreed within 0.05 eV on a centre and 1 point on a share nine times in ten, but another choice of orbitals often changes a share by 10 to 60% of itself, and typically moves a centre by 0.1 eV, or by 0.3 for an early metal's d and 0.7 for a metal's p."}, "notes": ["Our DFT code projects the states on free atoms' orbitals, made orthogonal by Löwdin's method, and our own script averages over energy, so counts and shares are approximate.", "A shell's centre is the mean energy of the middle 80% of its filled states, over all its element's atoms, and its marks are the means around their 10% and 90% points. Its count includes its share of the bonds, so a formally empty shell has one too.", "Energies are from the Fermi level, and states are counted down to −12 eV, or −17 for Ba 5p, Sn 5s and Sn 5p. A shell may have gaps between its marks, so its centre is a mean and needn't be a level. Weight in a distant band can pull a mark far out, and the centre too.", "Densities of states are of both spins, and are converged to about 5%, except beside narrow peaks and in dips. Those at the Fermi level are averaged over about 0.1 eV, so beside a steep edge they take in its tail.", "The rest of the states lies in shells that aren't named, such as most elements' outer s, or in no orbital, as between the atoms. Most metals' empty p shells aren't projected on, so their neighbours' counts and shares take in part of that weight.", "The empty d shells of Ba and Sr are projected on for the shares, and not for the counts.", "The d shells of Ba and Sr are wide enough to take in part of the neighbours' states, so their weight at the Fermi level can be too high.", "These states are calculated without spin–orbit coupling, which would split Ba 5p and Sn 5p."], "structure": {"cell": {"a": 4.617, "c": 10.828}, "sites": [["Ba", "1a", 0, 0, 0], ["Sr", "1d", "1/3", "2/3", 0.5], ["Pd", "2g", 0, 0, 0.3031], ["Pd", "2h", "1/3", "2/3", 0.2141], ["Sn", "2i", "2/3", "1/3", 0.2592]], "relaxed_in": "r²SCAN", "starting_structure": "a calculated one from the Open Quantum Materials Database"}, "values": {"filled_shells": {"Ba 5p": {"electrons_per_atom": 6.0, "centre_eV": -13.87, "lower_mark_eV": -14.0, "upper_mark_eV": -13.7}, "Pd 4d": {"electrons_per_atom": 9.5, "centre_eV": -2.96, "lower_mark_eV": -4.4, "upper_mark_eV": -1.8}, "Sn 5s": {"electrons_per_atom": 1.5, "centre_eV": -7.77, "lower_mark_eV": -8.7, "upper_mark_eV": -2.5}, "Sn 5p": {"electrons_per_atom": 3.1, "centre_eV": -2.73, "lower_mark_eV": -4.9, "upper_mark_eV": -0.3}}, "states_at_the_fermi_level_per_eV_per_atom": 0.56, "mean_states_per_eV_per_atom_in_ranges_from_the_fermi_level": {"−1.5 to 0 eV": 0.43, "−0.3 to 0 eV": 0.54, "0 to 0.3 eV": 0.54, "0 to 1.5 eV": 0.51}, "shares_at_the_fermi_level_percent": {"Sn 5p": 40, "Pd 4d": 27, "Ba 5d": 10, "Sr 4d": 7, "Sn 5s": 2, "the rest": 15}, "states_at_the_fermi_level_per_eV_per_atom_of_its_element": {"Ba 5d": 0.44, "Sr 4d": 0.33, "Pd 4d": 0.3, "Sn 5s": 0.039, "Sn 5p": 0.89}}, "ground_state": {"method": "r²SCAN", "program": "our DFT code", "energy_above_hull_meV_per_atom": 19, "magnetic_order": "none"}, "notes_on_the_results": {"notes": ["Within 1.5 eV of the Fermi level the density of states, per eV and atom and averaged over about 0.1 eV, is highest (0.74) at +1.40 eV. Within 1.5 eV of the Fermi level it is lowest (0.31) at −1.10 eV."]}, "run_times": {"this_property": ["Our DFT code, r²SCAN single point with density of states, 2 runs (8 atoms, 324 k-points, 1,734-point k-mesh for the density of states): 59 to 60 s each on 4 vCPUs (AMD EPYC).", "Of these, the runs added for the analysis of the shells (methods run: r²SCAN) used 4.0 vCPU-minutes.", "Of these, the runs added for the analysis of the Fermi level (methods run: r²SCAN) used 3.9 vCPU-minutes.", "A calculation may also rest on runs that weren't added for it."]}}